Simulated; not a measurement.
{"molecule": "Mo(OAc)3", "what": "The cross section and rate for the ionisation of tris(acetato)molybdenum by electrons, with its polarisability, in the gas", "formula": "C6H9MoO6", "ligands": {"OAc": "acetato"}, "about": "Each species is calculated as one molecule in vacuum, in its lowest form found. Molecules are chosen to fill series, and some have never been made.", "series": ["The ions of M(OAc)3, in the gas", "The ions of MoX3, in the gas", "The ions of Mo(OAc)ₙ, in the gas"], "method": {"structure": "The lowest form found of the neutral, a quartet, from starts that the learned potential OrbMol-v2 proposed. It was relaxed in ωB97X-D3(BJ), in PySCF.", "cross_section": "The binary-encounter-Bethe (BEB) model of Kim and Rudd (Phys. Rev. A 50, 3954), a formula with no fitted constant, on the binding and kinetic energies of Hartree–Fock orbitals from PySCF 2.15.1. Those are in def2-TZVP. The level with the largest share (95%) of the orbital that ωB97X-D3(BJ)'s ion lacks is moved to ωB97M-V's vertical ionisation energy, as is any that lies above that, and the others keep Hartree–Fock's energies, which are often too deep. The rates depend strongly on those levels, so they're rougher than the peak. It's the total over all the ions that a collision gives, but leaves out excitation followed by autoionisation. Orbitals of like energies are listed together. Atoms beyond Ne have that basis uncontracted, and SBKJC core potentials, after Huo and Kim (Chem. Phys. Lett. 319, 576). Ionisation from those cores is left out.", "on_G₀W₀'s_levels": "The same sum, on ωB97X-D3(BJ)'s orbitals in that basis, with their binding energies from PySCF's G₀W₀ (density-fitted, by analytic continuation), and with no level moved. Each estimates a band of the photoelectron spectrum, without spin–orbit coupling, though beyond about 20 eV a real band often breaks up into satellites. Levels that DFT puts deeper than 40 eV only keep DFT's energies, and are marked so. A level's make-up is Löwdin's, in the free atoms' orbitals. Each spin has levels of its own, which only roughly stand for the ion's multiplets.", "dipole_and_polarisability": "ωB97M-V without its VV10 term, in PySCF, with all electrons in x2c-TZVPPall and diffuse functions. The polarisability is the electronic part alone, from the dipole in small static fields."}, "checks_against_measurements": ["On 1 measured peak cross section of a transition metal's compound, BEB on Hartree–Fock's levels is off by 0.30 Å² (2.0%), but that is too few to judge. BEB on G₀W₀'s levels is off by 9.7%.", "The rates, and the cross sections away from the peak, aren't checked.", "On 23 measured first photoelectron bands of transition metals' compounds (mostly closed shells), G₀W₀ is off by a mean of 0.25 eV (2.6%) and at most 0.7 eV, which passes the limit of 5% that was set beforehand. Their deeper levels aren't checked.", "On 16 measured polarisabilities (of hydrides, halides, three metallocenes and OsO4), ωB97M-V is off by a mean of 0.31 Å³ (3.6%), which passes the limit of 6% that was set beforehand, as do its trends. It had no case like this one, so this counts as unchecked."], "vertical_ionisation_energy_eV": {"ωB97M-V": 8.12, "PBE0-D3(BJ)": 7.99, "r²SCAN-D4": 7.77, "B2GP-PLYP-D3(BJ)": 8.03}, "Hartree–Fock_orbitals_[binding_eV,kinetic_eV,electrons]": [[10.8, 63.8, 1, "moved to the ionisation energy"], [11.0, 64.7, 2], [12.7, 63.1, 5], [13.0, 63.0, 5], [13.1, 59.0, 1], [13.7, 55.0, 1], [13.9, 61.5, 4], [14.1, 53.5, 2], [15.1, 36.5, 4], [15.5, 33.3, 8], [17.5, 38.4, 4], [17.9, 41.0, 2], [18.4, 55.2, 2], [18.6, 48.3, 6], [18.9, 52.2, 4], [21.0, 60.1, 6], [27.8, 39.0, 6], [36.1, 77.3, 6], [39.4, 67.6, 6], [48.5, 50.4, 3], [54.2, 49.9, 3], [80.5, 33.2, 1], [84.9, 32.7, 1], [308.1, 436.0, 12], [559.5, 794.4, 12]], "BEB_cross_section_Å²": {"10 eV": 0.128, "12 eV": 0.322, "15 eV": 1.4, "20 eV": 5.49, "30 eV": 13.2, "50 eV": 20.8, "70 eV": 23.4, "100 eV": 23.9, "200 eV": 20.4, "500 eV": 12.7, "1000 eV": 7.85}, "its_peak": {"eV": 92, "Å²": 24.0}, "BEB_rate_coefficient_for_Maxwellian_electrons_m³_per_s": {"kT = 2 eV": {"value": 2.8e-16, "with_the_methods'_highest_and_lowest_ionisation_energies": [2.8e-16, 3.2e-16]}, "kT = 3 eV": {"value": 2.6e-15, "with_the_methods'_highest_and_lowest_ionisation_energies": [2.6e-15, 2.7e-15]}, "kT = 5 eV": {"value": 2e-14, "with_the_methods'_highest_and_lowest_ionisation_energies": [2e-14, 2.1e-14]}, "kT = 10 eV": {"value": 1.3e-13, "with_the_methods'_highest_and_lowest_ionisation_energies": [1.3e-13, 1.3e-13]}}, "on_G₀W₀'s_levels": {"G₀W₀_levels_[binding_eV,kinetic_eV,electrons,make-up]": [[8.3, 62.1, 3, "79% Mo 4d"], [11.0, 69.0, 2, "96% O 2p"], [11.3, 65.4, 8, "90% O 2p"], [11.7, 60.8, 1, "95% O 2p"], [12.1, 61.1, 3, "76% O 2p"], [12.3, 62.4, 2, "71% O 2p"], [12.6, 55.2, 2, "60% O 2p, 24% C 2p"], [13.9, 39.8, 2, "42% C 2p, 32% O 2p"], [14.2, 35.8, 4, "44% C 2p, 28% H 1s"], [14.6, 35.2, 6, "49% C 2p, 31% H 1s"], [16.1, 40.9, 4, "45% C 2p, 37% O 2p"], [16.2, 44.1, 2, "42% C 2p, 42% O 2p"], [16.4, 46.8, 5, "43% O 2p, 35% C 2p"], [16.4, 51.8, 3, "50% O 2p, 28% C 2p"], [16.8, 52.4, 4, "55% O 2p, 20% C 2p"], [18.5, 58.9, 6, "37% O 2p"], [24.4, 39.8, 6, "48% C 2s, 24% H 1s"], [30.3, 78.6, 6, "68% O 2s, 27% C 2p"], [33.4, 68.0, 6, "52% O 2s, 25% C 2s"], [44.5, 50.1, 3, "97% Mo 4p", "DFT's"], [47.0, 50.0, 3, "98% Mo 4p", "DFT's"], [71.8, 33.3, 1, "98% Mo 4s", "DFT's"], [73.9, 33.1, 1, "98% Mo 4s", "DFT's"], [281.8, 435.5, 12, "99% C 1s", "DFT's"], [523.2, 793.8, 12, "100% O 1s", "DFT's"]], "BEB_cross_section_Å²": {"10 eV": 0.33, "12 eV": 0.959, "15 eV": 3.23, "20 eV": 8.88, "30 eV": 17.8, "50 eV": 26.1, "70 eV": 28.6, "100 eV": 28.8, "200 eV": 24.0, "500 eV": 14.7, "1000 eV": 9.07}, "its_peak": {"eV": 86, "Å²": 29.0}, "BEB_rate_coefficient_for_Maxwellian_electrons_m³_per_s": {"kT = 2 eV": 6.4e-16, "kT = 3 eV": 4.9e-15, "kT = 5 eV": 3.3e-14, "kT = 10 eV": 1.8e-13}, "agreement": "Its first level, at 8.30 eV, is 2% above ωB97M-V's vertical ionisation energy without its spin–orbit shift. Its peak is 21% above that on Hartree–Fock's levels, and its rate at kT = 3 eV is 92% above theirs."}, "in_ωB97M-V": {"dipole_moment_D": 0.18, "mean_polarisability_Å³": 18.5}, "atoms_in_ωB97X-D3(BJ)_Å": "Mo 0.000 0.000 0.000; O 1.955 -0.773 0.369; C 2.461 0.388 0.220; C 3.939 0.612 0.301; O 1.658 1.346 -0.035; H 4.357 0.506 -0.713; H 4.404 -0.142 0.950; H 4.150 1.628 0.658; O -0.153 0.178 -2.122; C -1.227 0.855 -2.004; C -1.987 1.327 -3.205; O -1.644 1.086 -0.822; H -2.541 2.244 -2.967; H -1.305 1.483 -4.051; H -2.711 0.544 -3.480; O -0.471 -0.285 2.063; C -1.232 -1.266 1.770; C -1.935 -2.050 2.834; O -1.344 -1.570 0.537; H -2.858 -2.491 2.436; H -1.268 -2.867 3.153; H -2.142 -1.412 3.703", "run_times": ["ωB97X-D3(BJ) relaxations of a neutral species, with its vibrations, and its single points in four functionals and with spin–orbit coupling, and its ions at that structure, its Hartree–Fock orbitals and its dipole in small fields, in PySCF (22 atoms): 3,389 s on 16 vCPUs (AMD EPYC).", "ωB97X-D3(BJ) single points of a neutral and its cation, with the neutral's Hartree–Fock orbitals and G0W0 levels, in PySCF (22 atoms): 1,100 s on 16 vCPUs (AMD EPYC)."]}